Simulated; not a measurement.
{"formula": "NaF", "space_group": "Fm-3m", "property": "the bulk modulus, at the volume where the RPA's energy is least", "method": {"name": "a repeat of the RPA on the bulk modulus, starting from the crystal as relaxed in r²SCAN", "program": "our DFT code", "as_run": ["Only the RPA's energies were repeated. The cells and the curve's shape are the same in both results."], "by_quantity": ["bulk modulus: RPA"], "the_first_calculation_in_general": "Exact exchange plus correlation in the random-phase approximation (RPA), on r²SCAN's orbitals, at five volumes, without vibrations. The ground state's own method gives the curve's shape. Against measurements listed by Goldzak et al. (2022) and Levämäki et al. (2014), it missed on average by 2% for seven simple insulators, 4% for ten nonmagnetic transition metals and 7% for five soft metals. r²SCAN missed by 3, 8 and 6%. VASP gives the exchange and correlation energies, or our DFT code for a soft metal, and in a check the other repeats them. Our own scripts choose the cells, combine and extrapolate the runs, and fit the curve.", "caveats": ["The error is judged from the energies' scatter and their changes with the settings, and from the error of the volume, on which a modulus depends steeply. It leaves out the RPA's own error."]}, "notes": ["Our DFT code calculated the energy by the RPA, with exact exchange, on r²SCAN's orbitals, at 9.93, 10.97, 12.12, 13.40 and 14.81 Å³ per atom.", "The error is judged from the energies' scatter and their changes with the settings, and from the error of the volume, on which a modulus depends steeply. It leaves out the RPA's own error. The calculations went as far as 216 k-points.", "Only the RPA's energies were repeated. The cells and the curve's shape are the same in both results."], "structure": {"cell": {"a": 4.594}, "sites": [["Na", "4a", 0, 0, 0], ["F", "4b", 0.5, 0.5, 0.5]], "relaxed_in": "r²SCAN", "starting_structure": "a measured one from the Crystallography Open Database"}, "values": {"bulk_modulus_by_the_RPA_in_GPa": 53}, "notes_on_the_results": {"notes": ["Bulk modulus by the RPA: 53 ± 3 GPa, at zero pressure and without vibrations. That is at 12.17 Å³ per atom, where its energy is least.", "From the same cells r²SCAN gives 54 GPa, at its own 12.12 Å³ per atom. The two methods' own moduli differ by no more than the error, so this doesn't settle which is the larger.", "At those volumes the RPA's energy lies 100, 24, 0, 16 and 66 meV per atom above the lowest of them, and r²SCAN's figures are 99, 23, 0, 19 and 69.", "r²SCAN's curve is scaled and tilted to fit the RPA's energies, which scatter about it by 0.8 meV per atom. The symmetry is kept, so nothing here tests whether the crystal is stable."], "on_the_method": {"uncertainty_of_the_calculation": {"bulk modulus": "2.9 GPa"}}}, "run_times": {"this_calculation": ["Our DFT code, r²SCAN single point, 6 runs (2 atoms, 10×10×10 k-mesh, 1,100 eV cutoff): 1 to 2 s each on 4 vCPUs (Intel Xeon), summing to 8 s.", "Our DFT code, RPA@r²SCAN total energy with its ground state, 5 runs (2 atoms, 4×4×4 k-mesh, 400 eV response cutoff): from 17 s (127 empty bands) to 47 s (156 empty bands) on 16 vCPUs (Intel Xeon), summing to 3.0 min.", "Our DFT code, RPA@r²SCAN total energy at reduced cutoffs with its ground state, 10 runs (2 atoms, 200 eV response cutoff): from 14 s (4×4×4 k-mesh, 45 empty bands) to 2.4 min (6×6×6 k-mesh, 67 empty bands) on 16 vCPUs (Intel Xeon), summing to 12 min.", "Together these used 4.0 vCPU-hours."]}}